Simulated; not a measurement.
{"formula": "Sr4Ca4CuCo7O24", "space_group": "Cm", "property": "band gap", "method": {"name": "HSE06, without phonons or spin–orbit coupling", "program": "dft", "known_error": "In our tests HSE06 and r²SCAN disagreed on which magnets are half-metals, as on Co₂MnSi and Co₂FeSi, and we have no test of one spin's gap against measurement."}, "notes": ["HSE06 exaggerates a metal's splitting of the spins, and can make a half-metal of one that really has no such gap, or no moments.", "The calculation keeps the crystal's symmetry, so it could miss a gap that needs orbitals or charges to order, or atoms to pair.", "The remaining notes are on the crystal's structure and ground state.", "r²SCAN binds monovalent Cu in oxides too weakly against divalent Cu and the metal, by about 0.1 eV for each Cu atom in our test against measurement. So it makes Cu₂O unstable against CuO and Cu, though the real one is stable.", "r²SCAN+U can choose the wrong magnetic order, or give one to a crystal that really has none."], "caution": "Some of these results are doubtful; see the notes after them.", "structure": {"cell": {"a": 10.796, "b": 10.694, "c": 7.562, "beta": 90.36}, "sites": [["Sr", "2a", 0, 0, 0], ["Sr", "2a", 0.4982, 0, 0.5036], ["Sr", "4b", 0.2509, 0.2475, 0.502], ["Ca", "2a", -0.0033, 0, 0.4999], ["Ca", "2a", 0.498, 0, 0.0014], ["Ca", "4b", 0.2459, 0.2446, 0.0022], ["Cu", "2a", 0.2488, 0, 0.2509], ["Co", "2a", 0.2494, 0, 0.7539], ["Co", "2a", 0.7499, 0, 0.7531], ["Co", "2a", 0.7488, 0, 0.2472], ["Co", "4b", 0.4989, 0.25, 0.7542], ["Co", "4b", 0.4984, 0.2504, 0.2496], ["O", "2a", 0.2197, 0, 0.5092], ["O", "2a", 0.2771, 0, 0.9969], ["O", "2a", 0.7697, 0, 0.9852], ["O", "2a", 0.729, 0, 0.5182], ["O", "4b", 0.1172, 0.3707, 0.7855], ["O", "4b", 0.1225, 0.1322, 0.2245], ["O", "4b", 0.1292, 0.1289, 0.7859], ["O", "4b", 0.1291, 0.3769, 0.2155], ["O", "4b", 0.374, 0.38, 0.2795], ["O", "4b", 0.3744, 0.1245, 0.7283], ["O", "4b", 0.3801, 0.1278, 0.2696], ["O", "4b", 0.3857, 0.3748, 0.7239], ["O", "4b", 0.5229, 0.2505, 0.5026], ["O", "4b", 0.464, 0.2501, 1.0001]], "relaxed_in": "r²SCAN+U (U = 2.3 eV on Co)", "starting_structure": "a calculated one from the Materials Project"}, "values": {"band_gap_eV": 0.0, "gap_of_one_spin_eV": 0.98, "sizes_of_the_largest_moments_within_atomic_spheres_μB": {"Co": 2.64, "Cu": 0.36, "O": 0.2}}, "ground_state": {"method": "r²SCAN+U", "program": "dft", "energy_above_hull_meV_per_atom": 117, "band_gap_eV": 0.0, "magnetic_order": "ferrimagnetic"}, "notes_on_the_results": {"notes": ["It is a half-metal in HSE06: the minority spin has a gap of 0.98 eV, with the Fermi level about 0.3 eV above the gap's lower edge.", "The moments change markedly in HSE06: one on Cu is 0.36 μB and has turned over, against 0.52 μB in r²SCAN+U.", "In r²SCAN+U it isn't a half-metal.", "HSE06's run for the gap ends with other moments than the ground state's: the net moment per formula unit goes from 18.72 to 20.00 μB.", "The remaining notes are on the crystal's structure and ground state.", "The crystal comes out as a metal with its U, which suits insulators: a U favours moments, and an order of charges or orbitals that would open a gap can be missed."]}, "run_times": {"this_property": ["HSE06 single point with band energies, 2 runs (40 atoms, 32 k-points, bands at 7 k-points, spin-polarised): 32 to 80 min each on 32 vCPUs (Intel Xeon).", "PBEsol+U single point, 6 runs (40 atoms, 8 k-points, spin-polarised): 15 to 29 s each on 4 vCPUs, summing to 2.5 min.", "PBEsol+U search for the lowest filling of the orbitals (40 atoms, 8 k-points, spin-polarised, light settings): 4.2 min on 4 vCPUs (AMD EPYC).", "Together these used 60 vCPU-hours."]}}